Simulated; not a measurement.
{"formula": "ZnS", "space_group": "R3m", "property": "orbital make-up of the electronic states", "method": {"name": "r²SCAN, with Löwdin's projections of the states", "program": "our DFT code", "known_error": "In our tests on 61 crystals, our DFT code and VASP agreed within 0.05 eV on a centre and 1 point on a share nine times in ten, but another choice of orbitals often changes a share by 10 to 60% of itself, and typically moves a centre by 0.1 eV, or by 0.3 for an early metal's d and 0.7 for a metal's p."}, "notes": ["Our DFT code projects the states on free atoms' orbitals, made orthogonal by Löwdin's method, and our own script averages over energy, so counts and shares are approximate.", "A shell's centre is the mean energy of the middle 80% of its filled states, over all its element's atoms, and its marks are the means around their 10% and 90% points. Its count includes its share of the bonds, so a formally empty shell has one too.", "In our tests against measurement (in arXiv:1505.05245 and arXiv:2007.11150), r²SCAN put the d states of Zn and Cd 1.6 to 3.2 eV too high.", "Energies are from the valence-band top, and states are counted down to −17 eV. A shell may have gaps between its marks, so its centre is a mean and needn't be a level. Weight in a distant band can pull a mark far out, and the centre too.", "The shares of the highest filled and the lowest empty state are means over any states that are degenerate with them. Those within 0.3 eV can differ, since a flatter band nearby can outweigh that state.", "The remaining notes are on the crystal's structure and ground state.", "The gap in r²SCAN is typically 20 to 30% too narrow, by our tests."], "caution": "Some of these results are doubtful; see the notes after them.", "values": {"filled_shells": {"Zn 3d": {"electrons_per_atom": 10.0, "centre_eV": -6.13, "lower_mark_eV": -6.5, "upper_mark_eV": -5.2}, "S 3p": {"electrons_per_atom": 5.2, "centre_eV": -2.62, "lower_mark_eV": -5.8, "upper_mark_eV": -0.8}}, "shares_within_0.3_eV_of_the_valence_band_top_percent": {"S 3p": 88, "Zn 3d": 10, "the rest": 2}, "shares_within_0.3_eV_of_the_conduction_band_bottom_percent": {"S 3p": 5, "the rest": 95}, "shares_of_the_highest_filled_state_percent": {"S 3p": 89, "Zn 3d": 10, "the rest": 1}, "shares_of_the_lowest_empty_state_percent": {"the rest": 100}}, "structure": {"cell": {"a": 3.81, "c": 168.079}, "sites": [["Zn", "3a", 0, 0, 0], ["Zn", "3a", 0, 0, 0.0371], ["Zn", "3a", 0, 0, 0.0926], ["Zn", "3a", 0, 0, 0.1482], ["Zn", "3a", 0, 0, 0.1852], ["Zn", "3a", 0, 0, 0.2408], ["Zn", "3a", 0, 0, 0.2963], ["Zn", "3a", 0, 0, 0.3519], ["Zn", "3a", 0, 0, 0.4074], ["Zn", "3a", 0, 0, 0.463], ["Zn", "3a", 0, 0, 0.5371], ["Zn", "3a", 0, 0, 0.5926], ["Zn", "3a", 0, 0, 0.6482], ["Zn", "3a", 0, 0, 0.7223], ["Zn", "3a", 0, 0, 0.7778], ["Zn", "3a", 0, 0, 0.8334], ["Zn", "3a", 0, 0, 0.8889], ["Zn", "3a", 0, 0, 0.9445], ["S", "3a", 0, 0, 0.0139], ["S", "3a", 0, 0, 0.051], ["S", "3a", 0, 0, 0.1065], ["S", "3a", 0, 0, 0.162], ["S", "3a", 0, 0, 0.1991], ["S", "3a", 0, 0, 0.2547], ["S", "3a", 0, 0, 0.3102], ["S", "3a", 0, 0, 0.3658], ["S", "3a", 0, 0, 0.4213], ["S", "3a", 0, 0, 0.4769], ["S", "3a", 0, 0, 0.551], ["S", "3a", 0, 0, 0.6065], ["S", "3a", 0, 0, 0.662], ["S", "3a", 0, 0, 0.7361], ["S", "3a", 0, 0, 0.7917], ["S", "3a", 0, 0, 0.8473], ["S", "3a", 0, 0, 0.9028], ["S", "3a", 0, 0, 0.9584]], "relaxed_in": "r²SCAN", "starting_structure": "a calculated one from the Materials Project"}, "ground_state": {"method": "r²SCAN", "program": "our DFT code", "energy_above_hull_meV_per_atom": 0, "magnetic_order": "none"}, "notes_on_the_results": {"notes": ["The rest of the states lies in shells that aren't named, such as most elements' outer s, or in no orbital, as between the atoms. At the conduction-band bottom it is so large that the named shells are a poor description. Most metals' empty p shells aren't projected on, so their neighbours' counts and shares take in part of that weight."]}, "run_times": {"this_property": ["Our DFT code, r²SCAN single point with density of states (36 atoms, 8×8×8 k-mesh, 17×17×17 k-mesh for the density of states): 26 min on 16 vCPUs (Intel Xeon)."]}}